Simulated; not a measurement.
{"formula": "SnS2", "space_group": "R-3m", "property": "one free layer's structure and bands, and the energy to peel it off the crystal", "method": {"name": "r²SCAN+rVV10, with HSE06 for the gap that is marked so", "program": "dft", "known_error": "In our tests its exfoliation energies lay within the wide scatter of measurements for three crystals and 35% under the one measurement for a fourth, the gaps of 11 monolayers were on average a fifth narrower than tunnelling spectra give on a substrate (which itself narrows them), and the ionisation energies of three dichalcogenides were within 0.15 eV of the usual values on a substrate, so that with the narrow gaps their affinities came out 0.4 to 0.6 eV too large, while wide-gap BN's ionisation energy was 1.5 eV too small. Those tests were all without HSE06."}, "notes": ["The layer's other figures leave out spin–orbit coupling.", "The shortest contact between the crystal's layers is S–S.", "The layer was relaxed with about 14 Å of vacuum between its images, keeping its symmetry, and wasn't tested for distortions or unstable vibrations. Its cell is converged to about 0.3% by its stress, with any steps made between relaxations in fixed cells.", "The space group and the ground state are the bulk crystal's, as are the sizes of the errors in the later notes, though their warnings about the method hold for the layer too.", "The remaining notes are on the crystal's structure and ground state.", "A crystal with this formula and space group has been made, but this one began from another, predicted structure, and needn't have the same arrangement of atoms.", "The gap in r²SCAN+rVV10 is typically 20 to 30% too narrow, by our tests."], "caution": "Some of these results are doubtful; see the notes after them.", "structure": {"free_layer": {"layer_group_in_its_standard_setting": "p-3m1", "cell": {"a": 3.651, "b": 3.651, "gamma": 120.0}, "columns": ["element", "x", "y", "height_Å"], "atoms": [["Sn", 0.0, 0.0, 0.0], ["S", 0.6667, 0.3333, -1.466], ["S", 0.3333, 0.6667, 1.466]], "relaxed_in": "r²SCAN+rVV10"}, "bulk_crystal": {"cell": {"a": 3.651, "c": 20.068}, "sites": [["Sn", "3a", 0, 0, 0], ["S", "6c", 0, 0, 0.4065]], "relaxed_in": "r²SCAN+rVV10", "starting_structure": "a calculated one from the Open Quantum Materials Database"}}, "values": {"exfoliation_energy_meV_per_Å2": 9.4, "exfoliation_energy_meV_per_atom": 36, "exfoliation_energy_from_a_better_stacking_meV_per_Å2": 16.1, "layer_band_gap_eV": 1.95, "layer_gap_is_direct": false, "layer_least_direct_gap_eV": 2.21, "layer_valence_top_at": "a point 0.3 of the way from Γ to M", "layer_conduction_bottom_at": "M", "layer_band_gap_hse06_eV": 2.46, "layer_band_gap_with_spin_orbit_eV": 1.95, "layer_ionisation_energy_eV": 7.11, "layer_electron_affinity_eV": 5.16, "layer_magnetic_order": "none", "layer_thickness_between_outermost_nuclei_Å": 2.93, "layer_strain_when_freed_percent": 0.0, "layer_spacing_in_the_crystal_Å": 6.69, "shortest_contact_between_layers_Å": 3.75}, "ground_state": {"method": "r²SCAN+rVV10", "program": "dft", "energy_above_hull_meV_per_atom": 26, "magnetic_order": "none"}, "notes_on_the_results": {"notes": ["By an estimate from runs of rigid layers, the crystal would gain 6.7 meV/Å² by sliding its layers to another stacking.", "Where the edges lie is less sure than the gap, since other valleys may come close.", "In HSE06, by the DFT code, at the same positions and without spin–orbit coupling, the layer's gap is 2.46 eV, indirect by 0.29 eV. The crystal's gap in HSE06 is 2.31 eV.", "In the DFT code's r²SCAN+rVV10, the layer's gap is 1.95 eV with spin–orbit coupling and 1.95 eV without.", "The remaining notes are on the crystal's structure and ground state.", "The crystal lies 26 meV per atom above another structure of this formula, a measured one (COD 7038079) in space group P-3m1."]}, "run_times": {"this_property": ["r²SCAN+rVV10 single point, 27 runs (3 atoms): from 5 s to 9 s (both of those: 196 k-points) on 4 vCPUs (AMD EPYC), summing to 3.0 min.", "r²SCAN+rVV10 relaxation in a fixed cell, 2 runs (3 atoms, 49 k-points, cell with vacuum): 6 s (3 steps) and 8 s (4 steps) on 4 vCPUs (AMD EPYC).", "r²SCAN+rVV10 single point with band energies, 4 runs (3 atoms, 49 k-points, cell with vacuum): from 8 s to 9 s (both of those: bands at 40 k-points) on 4 vCPUs (AMD EPYC), summing to 34 s.", "HSE06 single point with band energies, 3 runs (3 atoms): from 10 s (196 k-points, bands at 4 k-points) to 17 s (98 k-points, bands at 1 k-point, cell with vacuum) on 16 vCPUs (AMD EPYC), summing to 38 s.", "r²SCAN+rVV10+SOC single point with band energies (3 atoms, 36 k-points, bands at 9 k-points, cell with vacuum): 11 s on 4 vCPUs (AMD EPYC).", "Together these used 26 vCPU-minutes."]}}